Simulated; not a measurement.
{"formula": "CeTiO4", "space_group": "P2/c", "property": "relaxed structure and formation energy", "method": {"name": "r²SCAN", "program": "dft", "known_error": "On oxides and halides in our tests, it missed measured formation enthalpies by 0.07 eV per atom and volumes by 1% on average. Its competing phases and elements may have used any of our builds. Put on one zero, their energies agreed within 0.13 meV per atom in nine of ten, but about one magnetic run in fifty ended in another state."}, "notes": ["A learned potential took the relaxation's first steps, and DFT finished it. No distortion of lower symmetry was looked for, except any that an order of spins or orbitals brings, so the crystal may be unstable against one.", "The hull is built from a list of measured and predicted phases of these elements, in the same method. Most of those were relaxed by a learned potential and then loosely by DFT, which in a few left the potential's cell as it was.", "In our tests the cohesive energies of 22 transition metals missed by 0.4 eV per atom on average, and a compound carries its elements' errors in proportion.", "A label such as O1 counts that element's sites, in the structure's order.", "The formation energy is relative to fcc Ce, ω-Ti (lower in r²SCAN than its usual form) and O₂ molecules.", "Our list of phases has no other structure of this formula, so none was compared.", "The gap in r²SCAN is typically 20 to 30% too narrow, by our tests."], "values": {"formation_energy_eV_per_atom": -3.494, "energy_above_hull_meV_per_atom": 28, "cohesive_energy_eV_per_atom": 6.83, "band_gap_eV": 1.88, "gap_is_direct": false, "least_direct_gap_eV": 2.05, "density_g_per_cm3": 5.8, "volume_Å3_per_atom": 12.02, "magnetic_order": "none", "dimensions_of_bonding": 3, "is_polar": false, "nearest_neighbours_Å": {"Ti–O": 1.86, "Ce–O": 2.25}, "neighbours": {"Ce": "8 O at 2.25 to 2.49 Å", "Ti": "6 O (2 at 1.86, 2 at 1.97 and 2 at 2.12 Å)", "O1": "1 Ti at 1.86 Å and 2 Ce at 2.25 and 2.37 Å", "O2": "2 Ti at 1.97 and 2.12 Å and 2 Ce at 2.33 and 2.49 Å"}, "shortest_distances_of_other_pairs_Å": {"Ti–Ti": 3.29, "Ce–Ti": 3.42, "Ce–Ce": 3.68}, "lowest_mixture_of_other_formulas": [{"formula": "CeO2", "space_group": "Fm-3m", "share_of_atoms": 0.5, "formation_energy_eV_per_atom": -3.718, "structure_is_from": "the Materials Project"}, {"formula": "TiO2", "space_group": "I4_1/amd", "share_of_atoms": 0.5, "formation_energy_eV_per_atom": -3.326, "structure_is_from": "the Materials Project"}], "energy_above_that_mixture_meV_per_atom": 28}, "structure": {"cell": {"a": 5.06, "b": 5.446, "c": 5.286, "beta": 98.13}, "sites": [["Ce", "2e", 0, 0.2351, 0.25], ["Ti", "2f", 0.5, 0.6804, 0.25], ["O", "4g", 0.249, 0.0912, 0.6057], ["O", "4g", 0.2685, 0.4375, 0.9942]], "relaxed_in": "r²SCAN", "before_relaxation": {"source": "a calculated one from the Alexandria database", "space_group": "P2/c", "cell": {"a": 5.093, "b": 5.487, "c": 5.321, "beta": 98.14}, "sites": [["Ce", "2e", 0, 0.2354, 0.25], ["Ti", "2f", 0.5, 0.6807, 0.25], ["O", "4g", 0.2482, 0.0909, 0.6055], ["O", "4g", 0.2679, 0.438, 0.9942]]}}, "notes_on_the_results": {"notes": ["Through its 8 O, Ce shares edges with 4 Ce and 4 Ti, and corners with 4 Ti. Through its 6 O, Ti shares edges with 4 Ce and 2 Ti, and corners with 4 Ce.", "The TiO₂ in the mixture lies 14 meV per atom below its usual form, which is in space group P4_2/mnm (COD 9001681).", "The relaxed crystal is itself among the listed phases, one from Alexandria.", "No moments survive from a start with parallel spins.", "The band gap is indirect, from a point near k = (0.32, 0.5, −0.3) to the zone-boundary point k = (0.5, 0, 0). The least direct gap lies at a point near k = (0.39, 0.5, −0.26). Here k is in the reciprocal axes of the conventional cell."]}, "run_times": {"relaxation_and_ground_state": ["The learned potential PET-MAD, first guess at the structure, which DFT may not use (12 atoms): 19 s on 4 vCPUs (Intel Xeon).", "r²SCAN single point, 2 runs (12 atoms): 13 s (72 k-points, spin-polarised) and 18 s (280 k-points) on 4 vCPUs (Intel Xeon).", "r²SCAN relaxation (12 atoms, 72 k-points, 6 steps): 14 s on 4 vCPUs (Intel Xeon).", "r²SCAN single point with band energies (12 atoms, 72 k-points, bands at 148 k-points): 8 s on 16 vCPUs (Intel Xeon).", "r²SCAN single point with band energies, 2 runs (12 atoms, 72 k-points): 10 s (bands at 10 k-points) and 13 s (bands at 31 k-points) on 4 vCPUs (Intel Xeon).", "Together these used 7.9 vCPU-minutes."]}}